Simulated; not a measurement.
{"subject": "InGaZnO₄ with La on 11.1% of the In sites (1.4×10²¹ cm⁻³)", "series": ["Dopants on 11.1% of the In sites of InGaZnO₄ (1.4×10²¹ cm⁻³)", "La on In in InGaZnO₄"], "host": {"name": "InGaZnO₄", "space_group": "R3m", "conventional_vectors_ang": {"a": [-1.655, 2.867, 0.0], "b": [3.311, 0.0, 0.0], "c": [0.0, 0.0, -25.765]}, "about": "Its lattice was relaxed beforehand in our DFT code, with r²SCAN. It's a crystal with its Ga and Zn in separate layers. Real IGZO has those mixed, and in transistors is mostly amorphous.", "conduction_edge_at": "Γ", "valence_edge_at": "0.33 of the way from Γ to Z"}, "cell": {"about": "One neutral dopant in a periodic cell with the undoped lattice, so the dopants form an ordered array, all of them substitutional, with no pairs, clusters or compensating defects. It doesn't show whether so much can be dissolved, or how much of it would be active in a real sample. In particular, one neutral dopant can't form a negative DX centre by taking another's electron.", "formula": "Zn9In8Ga9O36La", "nearest_dopants_apart_ang": 9.9, "vectors_ang": [[-4.966, 8.601, 0.0], [9.932, 0.0, 0.0], [4.966, -0.956, -8.588]]}, "structure": {"method": "r²SCAN in VASP 6.6.1 (our patched build), on a k-mesh of 3×3×3, through Γ, with our own optimiser. PBEsol first relaxed 6 starts with no symmetry in a cell of 63 atoms: the dopant on its site, with its neighbours moved out or in, with a bond broken in either of two ways, and shaken. r²SCAN then relaxed the lowest few there, each with the symmetry that it nearly had, and the best once more with no symmetry and a bond stretched. A form with less symmetry is taken only if it's lower by about 0.03 eV. In r²SCAN, a dopant whose valence differs from the replaced atom's began with a moment, and unless one is given lost it, or was lower without it. A hybrid's own relaxation, which wasn't run, might trap a carrier that this leaves free.", "site": "In site, beside 6 O", "point_group": "m", "dopant's_move_ang": 0.0, "bonds_ang": ["O 2.369", "O 2.375", "O 2.375", "O 2.382", "O 2.391", "O 2.391"], "the_replaced_atom's_bonds_ang": ["O 2.185", "O 2.185", "O 2.185", "O 2.191", "O 2.191", "O 2.191"], "atoms_near_the_dopant_ang": ["La 0.000 0.000 0.000", "O 0.000 -2.098 1.100", "O 1.821 1.040 1.114", "O -1.821 1.040 1.114", "O 0.000 2.112 -1.102", "O 1.834 -1.058 -1.111", "O -1.834 -1.058 -1.111", "O 0.000 0.001 -2.837", "In 1.679 2.902 0.013", "In -1.679 2.902 0.013", "In 3.356 -0.004 -0.001", "In -3.356 -0.004 -0.001", "In 1.678 -2.910 0.009", "In -1.678 -2.910 0.009", "O 0.000 -0.011 3.524", "Ga 0.000 1.935 -3.026", "Ga 1.673 -0.975 -3.028", "Ga -1.673 -0.975 -3.028", "Zn 0.000 -1.952 3.051", "Zn 1.691 0.973 3.069", "Zn -1.691 0.973 3.069", "O 3.305 1.903 -1.096", "O -3.305 1.903 -1.096", "O 0.000 -3.822 -1.090", "O 0.000 3.835 1.065", "O 3.321 -1.913 1.075", "O -3.322 -1.913 1.075"], "notes": ["This cell's shape keeps only a mirror of the crystal's symmetry."]}, "lattice_strain": {"method": "r²SCAN in VASP 6.6.1 (our patched build): the doped cell's stress, less the undoped cell's and corrected for the plane waves' cutoff and the forces left on its atoms, over the host's stiffness. This is the strain that would free the cell, to first order, averaged over the dopant's orientations. It includes the free carriers' own effect. The bands below are at the undoped lattice, and the gap's further change is the undoped host's under this strain, in r²SCAN.", "known_error": "Against measured lattices, for 17 dopants in Si, Ge, diamond, GaAs, GaSb and two oxides, the median error in the strain over the dopants' density was 0.25 Å³, or 9%, with every sign right, which passed our check. In those oxides, Nb's in SrTiO₃ was 1% too large, and Sn's in In₂O₃ 37% too small. It has no layered host.", "mean_linear_strain_percent": 0.48, "by_axis_percent": {"across c": 0.84, "along c": -0.239}, "linear_strain_over_the_dopants'_density_ang3": 3.52, "gap's_further_change_eV": -0.037}, "bands": {"method": "Each method is a self-consistent run in VASP 6.6.1 (our patched build) on the structure above, with a Gaussian smearing of 0.08 eV and no spin–orbit coupling. Our own script unfolds its orbitals by projecting them on the host's Bloch states. A doped cell's band edge is where most of the weight of the host's edge state has gone, so the dopant's own states may lie in the gap beyond it. Where the dopant splits degenerate states, an edge or valley is the mean of those that fold onto one k-point of the cell. Changes are from the same cell with no dopant, and an edge's own shift is against the mean potential at the cores of the host's atoms beyond the dopant's neighbours. A share on an atom is that of the weight within all the atoms' spheres. Carriers count as free where over half of their orbital (or 35%, if that gives a whole number of them) lies on the host's few states nearest the edge, or nearly all on its nearest dozen, and the edge itself holds some. Two filled orbitals that share one such state evenly count as one. The plane waves reach 430 eV, with the PAW files Ga_d_GW, In_d_GW, La_GW, O_GW and Zn_GW. The array folds host states near the conduction edge onto each other, and the dopant's self-consistent potential mixes them. The scattering potential is the root-mean-square matrix element between those that first become nearly level, about 1.51 eV from the edge and 0.73 Å⁻¹ apart, times the cell's volume. Where a second band is nearly level at the same wavevector, the mean includes the element with it too, which may be zero by symmetry. In the Born approximation the rate of scattering between them goes as its square. It isn't a mobility, and says nothing of scattering between other states. It's left out where the dopant mixes them strongly with further levels.", "known_error": "For 11 isovalent dopants in tetrahedral hosts and In₂O₃, HSE06's change of gap, with the lattice free, always had the measured sign, and a median error of 0.02 eV, or 18% (15 to 34% in the meta-GGAs). It missed our check on the differences between one host's dopants. In our tests on F in ZnO and Al in Si, a cutoff of 620 eV with finer grids moved the meta-GGAs' change of gap, Fermi level and mass by at most 1%. For Al in 54 atoms of Si, a finer k-mesh moved HSE06's by 3%, 1% and under 1%. The array's shape matters. For 147 dopants in two shapes of cell, scaled to one concentration, r²SCAN's change of gap differed by a median of 0.012 eV (28% of it), and for one in ten by over 0.04 eV, or more than its own size. ", "HSE06, a screened hybrid": {"k_mesh": "2×2×2, shifted off Γ", "spin": "It was run without spin.", "outcome": "It gives no free carriers.", "undoped_gap_eV": 2.995, "gap_change_eV": 0.158, "conduction_edge": {"shift_eV": 0.164, "weight_kept_percent": 94, "on_the_dopant_percent": 0.4}, "valence_edge": {"shift_eV": 0.005, "weight_kept_percent": 97, "on_the_dopant_percent": 0.2}, "gap_between_the_cell's_filled_and_empty_bands_at_the_k_points_run_eV": 3.152, "conduction_band_at_the_level_that_one_electron_for_each_dopant_would_reach": {"slope_over_the_undoped_band's": 1.01, "with_only_the_seven_nearest_put_down_to_the_array": 1.0, "with_the_array's_own_slowing": 0.98, "weight_kept_percent": 94, "on_the_dopant_percent": 0.4, "on_the_replaced_atom_when_undoped_percent": 2.9}, "scattering_potential_for_electrons_eV_ang3": 20.0}, "r²SCAN, a meta-GGA": {"k_mesh": "5×5×5, through Γ", "spin": "It was run without spin.", "outcome": "It gives no free carriers.", "undoped_gap_eV": 1.749, "gap_change_eV": 0.159, "conduction_edge": {"shift_eV": 0.166, "weight_kept_percent": 93, "on_the_dopant_percent": 0.4}, "valence_edge": {"shift_eV": 0.007, "weight_kept_percent": 97, "on_the_dopant_percent": 0.1}, "gap_between_the_cell's_filled_and_empty_bands_at_the_k_points_run_eV": 1.906, "conduction_band_at_the_level_that_one_electron_for_each_dopant_would_reach": {"slope_over_the_undoped_band's": 1.01, "with_only_the_seven_nearest_put_down_to_the_array": 1.0, "with_the_array's_own_slowing": 0.98, "weight_kept_percent": 94, "on_the_dopant_percent": 0.4, "on_the_replaced_atom_when_undoped_percent": 3.0}, "scattering_potential_for_electrons_eV_ang3": 19.0}, "TASK, a meta-GGA made for band gaps": {"k_mesh": "5×5×5, through Γ", "spin": "It was run without spin.", "outcome": "It gives no free carriers.", "undoped_gap_eV": 2.672, "gap_change_eV": 0.153, "conduction_edge": {"shift_eV": 0.164, "weight_kept_percent": 93, "on_the_dopant_percent": 0.4}, "valence_edge": {"shift_eV": 0.01, "weight_kept_percent": 98, "on_the_dopant_percent": 0.1}, "gap_between_the_cell's_filled_and_empty_bands_at_the_k_points_run_eV": 2.824, "conduction_band_at_the_level_that_one_electron_for_each_dopant_would_reach": {"slope_over_the_undoped_band's": 1.01, "with_only_the_seven_nearest_put_down_to_the_array": 1.0, "with_the_array's_own_slowing": 0.98, "weight_kept_percent": 94, "on_the_dopant_percent": 0.4, "on_the_replaced_atom_when_undoped_percent": 2.8}, "scattering_potential_for_electrons_eV_ang3": 27.0}, "LAK, a meta-GGA made for gaps and bonding": {"k_mesh": "5×5×5, through Γ", "spin": "It was run without spin.", "outcome": "It gives no free carriers.", "undoped_gap_eV": 1.981, "gap_change_eV": 0.161, "conduction_edge": {"shift_eV": 0.169, "weight_kept_percent": 93, "on_the_dopant_percent": 0.4}, "valence_edge": {"shift_eV": 0.008, "weight_kept_percent": 98, "on_the_dopant_percent": 0.1}, "gap_between_the_cell's_filled_and_empty_bands_at_the_k_points_run_eV": 2.141, "conduction_band_at_the_level_that_one_electron_for_each_dopant_would_reach": {"slope_over_the_undoped_band's": 1.01, "with_only_the_seven_nearest_put_down_to_the_array": 1.0, "with_the_array's_own_slowing": 0.98, "weight_kept_percent": 94, "on_the_dopant_percent": 0.4, "on_the_replaced_atom_when_undoped_percent": 2.9}, "scattering_potential_for_electrons_eV_ang3": 18.0}, "agreement": "The methods agree on the number of free carriers. At the undoped lattice the gap widens in HSE06, r²SCAN, TASK and LAK."}, "run_times": ["PBEsol relaxation of a doped cell in VASP, 6 runs (63 atoms): 310 to 1,183 s each on 8 vCPUs (AMD EPYC).", "r²SCAN relaxation of a doped cell in VASP, 4 runs (63 atoms): 2,386 to 4,010 s each on 32 vCPUs (AMD EPYC, Intel Xeon).", "r²SCAN stress of the doped cell in VASP (63 atoms): 6,171 s on 32 vCPUs (AMD EPYC).", "r²SCAN stress of the undoped cell in VASP (63 atoms): 3,792 s on 32 vCPUs (AMD EPYC).", "r²SCAN bands of the doped cell in VASP (63 atoms): 2,821 s on 32 vCPUs (AMD EPYC).", "r²SCAN bands of the undoped cell in VASP (63 atoms): 2,263 s on 32 vCPUs (AMD EPYC).", "TASK bands of the doped cell in VASP (63 atoms): 2,440 s on 32 vCPUs (Intel Xeon).", "TASK bands of the undoped cell in VASP (63 atoms): 4,301 s on 32 vCPUs (AMD EPYC).", "LAK bands of the doped cell in VASP (63 atoms): 2,146 s on 32 vCPUs (Intel Xeon).", "LAK bands of the undoped cell in VASP (63 atoms): 1,437 s on 32 vCPUs (Intel Xeon).", "HSE06 bands of the doped cell in VASP (63 atoms): 9,871 s on 32 vCPUs (AMD EPYC).", "HSE06 bands of the undoped cell in VASP (63 atoms): 5,249 s on 32 vCPUs (AMD EPYC)."]}